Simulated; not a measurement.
{"formula": "C14H10BrMnN2O3S", "space_group": "P-1", "property": "band gap", "method": {"name": "HSE06, without phonons or spin–orbit coupling, but for the values that name the coupling", "program": "dft", "known_error": ""}, "notes": ["Coordinates of k are in the reciprocal axes of the conventional cell."], "values": {"band_gap_eV": 3.14, "gap_type": "indirect, but nearly direct", "valence_top_at": "zone-boundary point k = (0.5, −0.5, 0)", "conduction_bottom_at": "zone-boundary point k = (0.5, 0, −0.5)", "least_direct_gap_eV": 3.16, "least_direct_gap_at": "zone-boundary point k = (−0.5, 0.5, 0.5)", "band_gap_with_spin_orbit_eV": 3.13}, "structure": {"cell": {"a": 6.617, "b": 8.262, "c": 13.561, "alpha": 91.02, "beta": 97.67, "gamma": 94.37}, "sites": [["N", "2i", 0.0027, 0.3185, 0.2382], ["N", "2i", 0.3111, 0.6343, 0.6719], ["H", "2i", 0.0032, 0.8376, 0.0196], ["H", "2i", 0.0576, 0.3068, 0.8476], ["H", "2i", 0.1835, 0.8974, 0.128], ["H", "2i", 0.2216, 0.1668, 0.2047], ["H", "2i", 0.2405, 0.9453, 0.0064], ["H", "2i", 0.3057, 0.2696, 0.7804], ["H", "2i", 0.2925, 0.5245, 0.4143], ["H", "2i", 0.374, 0.3508, 0.0919], ["H", "2i", 0.4018, 0.7556, 0.3105], ["H", "2i", 0.4857, 0.2781, 0.4212], ["Mn", "2i", 0.1321, 0.8255, 0.665], ["C", "2i", 0.0076, 0.5776, 0.1612], ["C", "2i", 0.0323, 0.0152, 0.3292], ["C", "2i", 0.0109, 0.2671, 0.4436], ["C", "2i", 0.0746, 0.5363, 0.7782], ["C", "2i", 0.1595, 0.2829, 0.1902], ["C", "2i", 0.1644, 0.8565, 0.0503], ["C", "2i", 0.1719, 0.5411, 0.1124], ["C", "2i", 0.2515, 0.5097, 0.7277], ["C", "2i", 0.2457, 0.3873, 0.1267], ["C", "2i", 0.2728, 0.959, 0.592], ["C", "2i", 0.3533, 0.3687, 0.7355], ["C", "2i", 0.4211, 0.5185, 0.373], ["C", "2i", 0.4717, 0.6196, 0.6228], ["C", "2i", 0.4814, 0.646, 0.3157], ["O", "2i", 0.0933, 0.3306, 0.5161], ["O", "2i", 0.1338, 0.9079, 0.3265], ["O", "2i", 0.3509, 0.0553, 0.5463], ["S", "2i", 0.2919, 0.6746, 0.0372], ["Br", "2i", 0.3671, 0.9492, 0.8164]], "relaxed_in": "r²SCAN+rVV10", "starting_structure": "a measured one from the Crystallography Open Database"}, "ground_state": {"method": "r²SCAN+rVV10", "program": "dft", "energy_above_hull_meV_per_atom": 267, "band_gap_eV": 2.25, "magnetic_order": "none"}, "notes_on_the_results": {"notes": ["The gap with spin–orbit coupling is HSE06's, less the 0.01 eV that the coupling takes from the gap in r²SCAN on this structure."]}, "run_times": {"this_property": ["HSE06 single point with band energies (64 atoms, 12 k-points, bands at 6 k-points): 77 s on 32 vCPUs (Intel Xeon).", "r²SCAN single point, 2 runs (64 atoms): 25 s (18 k-points) and 33 s (60 k-points) on 16 vCPUs (Intel Xeon).", "r²SCAN single point with band energies, 2 runs (64 atoms, 18 k-points): 27 s (bands at 39 k-points) and 46 s (bands at 64 k-points) on 16 vCPUs (Intel Xeon).", "r²SCAN+SOC single point with band energies (64 atoms, 18 k-points, with a search for the band edges over many further k-points): 64 s on 16 vCPUs (Intel Xeon).", "Together these used 93 vCPU-minutes.", "Of these, the runs added for a study of the band edges with spin–orbit coupling (methods run: r²SCAN, r²SCAN+SOC) used 52 vCPU-minutes.", "A calculation may also rest on runs that weren't added for it."]}}